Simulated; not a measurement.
{"formula": "NiSO4·H2O", "space_group": "C2/c", "property": "relaxed structure and ground state", "method": {"name": "PBE", "program": "dft", "in_general": "The crystal is relaxed with density functional theory in a plane-wave PAW code, using PBE, a GGA functional, with spin. DFT starts from a learned potential's guess (PET-MAD or PET-OMat) where that lies near the starting structure, and from the starting structure too where the guess goes far. A few collinear magnetic orders are tried wherever a moment survives, and the relaxation keeps the starting symmetry unless such an order lowers it. All this is at 0 K, for perfectly ordered crystals, without zero-point energy, spin–orbit coupling, a Hubbard U or long-range dispersion forces."}, "structure": {"cell": {"a": 6.771, "b": 7.833, "c": 7.508, "beta": 116.2}, "sites": [["Ni", "4c", 0.25, 0.25, 0], ["H", "8f", 0.0901, 0.0488, 0.7056], ["S", "4e", 0, 0.4149, 0.25], ["O", "4e", 0, 0.8763, 0.25], ["O", "8f", 0.0165, 0.3069, 0.0947], ["O", "8f", 0.2026, 0.4735, 0.8403]], "relaxed_in": "PBE", "starting_structure": "a measured one from the Crystallography Open Database", "before_relaxation": {"space_group": "C2/c", "cell": {"a": 6.804, "b": 7.618, "c": 7.399, "beta": 117.01}, "sites": [["Ni", "4c", 0.25, 0.25, 0], ["H", "8f", 0.065, 0.055, 0.706], ["S", "4e", 0, 0.4076, 0.25], ["O", "4e", 0, 0.8806, 0.25], ["O", "8f", 0.0178, 0.2977, 0.0953], ["O", "8f", 0.1995, 0.4789, 0.8445]]}}, "values": {"volume_Å3_per_atom": 9.93, "density_g_per_cm3": 3.21, "formation_energy_eV_per_atom": -1.115, "band_gap_eV": 1.66, "least_direct_gap_eV": 1.69, "magnetic_order": "antiferromagnetic", "net_spin_moment_μB_per_formula_unit": 0.0, "largest_atomic_spin_moment_μB": 1.6}, "measured": ["Measured at 113 K: a = 6.804 Å, b = 7.618 Å, c = 7.399 Å and β = 117.01° (Talla et al., American Mineralogist 105, 1472, 2020; COD 9017870). The relaxed volume is 4.6% larger. In the measured cell, the relaxed fractional coordinates put every atom but H within 0.08 Å of its measured place, and every H within 0.18 Å. A measured place of H is often rough, above all where it was found with X-rays, which hardly see H and put it too near the atom that it is bonded to."], "notes_on_the_results": {"notes": ["Relaxed NiSO₄·H₂O: space group C2/c, 18 atoms in the primitive cell, 9.93 Å³ per atom, 3.21 g/cm³", "Neighbours: Ni has 6 O (2 at 2.05, 2 at 2.07 and 2 at 2.14 Å) [NiO₆ octahedron, angles 86 to 94°]. H has 1 O at 1.00 Å, and faces 1 O at 1.69 Å (O–H···O 162°). S has 4 O (2 at 1.48 and 2 at 1.51 Å). O1 has 2 H at 1.00 Å (108° apart) and 2 Ni at 2.14 Å (Ni–O–Ni 125°). O2 has 1 S at 1.48 Å and 1 Ni at 2.05 Å (S–O–Ni 137°). O3 has 1 S at 1.51 Å and 1 Ni at 2.07 Å (S–O–Ni 129°). The shortest Ni–Ni distance is 3.79 Å.", "DFT ends in this structure both from the starting structure and from a learned potential's guess.", "Formation energy: −1.115 eV per atom, from ferromagnetic fcc Ni (space group Fm-3m), H₂ molecules, orthorhombic S₈ (space group Fddd) and O₂ molecules.", "Magnetism: antiferromagnetic, with no net moment. Spins are opposed in all of the Ni–Ni pairs at 3.79 Å and in all at 5.18 Å. The spins form alternating (100) layers, 3.0 Å apart. The moments within atomic spheres, whose radii are about 0.4 of each atom's shortest bond and so grow with it, are Ni ±1.60, O2 ±0.04, O3 ±0.03 μB.", "This is the lowest state found from ten collinear starts. On the structure relaxed from parallel spins, rougher runs with fewer k-points give the states these energies in meV per Ni, by the share of Ni–Ni pairs that are opposed: this order (all at 3.79 Å and all at 5.18 Å), −9.4; all at 3.79 Å and half at 5.18 Å, −9.2; all at 3.79 Å and none at 5.18 Å, −7.0; half at 3.79 Å and all at 5.18 Å, −5.7; parallel, 0. With the full k-points, and relaxed only where that promised a gain, this state lies 9.4 meV per Ni below parallel spins. Relaxing this order promised next to no gain, so its structure is the one to which the parallel start relaxed. The list leaves out further states, from −4.6 up.", "Band gap (PBE): 1.66 eV, indirect. The least direct gap is 1.69 eV. That is in the zone of the magnetic cell, which is twice as large as the crystal's primitive cell and folds its bands."]}, "run_times": {"this_calculation": ["PBE single point, 12 runs: from 6 s (18 atoms, 36 k-points, light settings) to 19 s (36 atoms, 21 k-points, spin-polarised, light settings) on 4 vCPUs (Intel Xeon), summing to 2.3 min.", "PBE single point, 6 runs (spin-polarised): from 5 s (36 atoms, 24 k-points, light settings) to 18 s (36 atoms, 120 k-points) on 16 vCPUs, summing to 75 s.", "PBE relaxation, 2 runs (18 atoms, spin-polarised): 6 s (63 k-points, 7 steps) and 14 s (36 k-points, 8 steps) on 16 vCPUs.", "PBE single point with band energies, 2 runs (36 atoms, 120 k-points, spin-polarised): 18 s (bands at 75 k-points) and 32 s (bands at 45 k-points) on 16 vCPUs.", "Together these used 48 vCPU-minutes."]}}